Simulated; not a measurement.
{"material": "amorphous SiO₂/largely crystalline HfO₂ with an oxide layer of 50% Ag and 50% Lu, at 10.9×10¹⁴ cations/cm²", "family": "thinner and thicker dipole layers between amorphous silica and largely crystalline hafnia", "design": {"dopant": "Lu", "codopant": "Ag", "share": 50, "cations": 12}, "added_cations_1e14_per_cm2": {"Ag": 5.44, "Lu": 5.44}, "method": "Learned potentials made this structure. NEP89 quenched the two films, and PET-MAD relaxed them, and then, with every mass set to 25 u, melted the middle of the stack at 5000 K, held it at 3200 K for 4.5 ps, cooled it to 1400 K in 9 ps and then to 100 K, and relaxed it. r²SCAN at 500 eV (PAW, Γ point, dipole correction) then relaxed it for up to 12 steps, towards 0.12 eV/Å. Atoms tagged 0 stayed where the potentials put them, and those tagged 2 moved as one body. The undoped stacks' and crystalline oxides' values were calculated beforehand in the DFT code, with the same PAW files. A threshold shift is the vacuum step of a blank, which is the same stack with a layer of HfO₂, less this stack's. The blank's layer has as many cations as this one. What HSE06 adds to the blank is taken from a blank with eight. No cell was tested for whether bonds still join the silica to the hafnia.", "check_against_measurements": "At this dose the method failed its check. With La, Al and Y, mean shifts from the blank were 0.37 V off, where predicting no shift gives 0.29, though the three came out in the measured order. From the stack with no layer, which wasn't the check's zero, they were 0.20 V off. The measured values were interpolated or scaled from other doses, and the other elements and quantities are unchecked at this one. No measured shift was compared for Ag. No measured shift was compared for Lu.", "limits": "There is no silicon channel, gate metal or fixed charge, and the layer was put at the interface by hand. The potentials have no explicit long-range electrostatics. PET-MAD's energies favour large dipoles more than r²SCAN's do, so it probably exaggerates differences between layers. The slab's free faces can set its gap. The melt's height is fixed by an assumed volume for each oxide, which the added thickness mostly repeats.", "note": "This is one small glass. Its step scatters from glass to glass by 0.6 to 1.2 V, depending on the layer, so only the mean of many is a prediction. A state's shares are as the DFT code divides it among the atoms, and another division would give other shares.", "zero_of_the_shifts": "The blank only adds HfO₂ to HfO₂, which should shift nothing, yet its vacuum step lies 0.41 ± 0.05 V from that of the stack with no layer, for an unknown cause. So the zero of these shifts is unsure by about that much, and those from the blank were mostly more negative than the measured ones.", "threshold_shift_of_all_cells_V": {"mean": -1.001, "standard_error": 0.092, "cells": 122, "mean_from_the_stack_with_no_layer": -0.573}, "r2SCAN": {"vacuum_step_hafnia_less_silica_eV": -2.667, "slab_gap_eV": 2.041, "highest_filled_state_shares": {"O": 0.4, "Si": 0.02, "Hf": 0.0, "Ag": 0.58, "Lu": 0.01}, "lowest_empty_state_shares": {"O": 0.44, "Si": 0.0, "Hf": 0.56, "Ag": 0.01, "Lu": 0.0}, "threshold_shift_V": 0.994, "largest_force_left_eV_per_angstrom": 0.203, "dopants": {"Ag": {"effective_coordination_number": 3.49, "oxygen_bond_angstrom": 2.32, "share_of_its_oxygens_on_Si": 0.5, "share_of_its_oxygens_on_Hf": 0.61}, "Lu": {"effective_coordination_number": 5.22, "oxygen_bond_angstrom": 2.21, "share_of_its_oxygens_on_Si": 0.5, "share_of_its_oxygens_on_Hf": 0.73}}, "Si_O_Si_bridges": 38, "oxygens_on_one_Si": 20, "O_O_bonds": 0}, "structure_from_the_learned_potentials": {"cell_angstrom": [10.5, 10.5, 30.0], "elements": "O O O O O Si Si O Si Si Si Si O O O O O O Si O O O Si O Si Si O Si Si O O O O O O Si O O O O Si O O O O Si Si Si O O O Si Si Si O O O O O O O Si O O O Si O O Si Si O O Hf O O O Hf Hf O O O O Hf O O Hf O O Hf O Hf O O O Hf O O O O O Hf Hf O O O O O O O Hf O O O O O O O Hf Hf Hf Hf O O O O O Hf O O Hf Hf O O Hf Hf O O Hf Hf O Hf Hf O O Ag O O O Lu Lu O Lu O O Ag O O Lu O O Ag Ag Lu Ag Ag O Lu O", "tags": "000111011101001011000011101100111010001100010100101011000010011110001111122112112121112111222211122221122222211211121122211122222212112112111221111111111111111111111111", "positions_angstrom": [[0.65, 7.372, 8.818], [7.923, 1.244, 9.046], [8.606, 9.774, 6.033], [2.271, 3.847, 16.921], [0.73, 1.389, 11.557], [7.89, 6.794, 10.191], [7.054, 9.508, 6.476], [6.729, 7.281, 11.216], [8.067, 2.836, 9.456], [6.41, 8.007, 12.651], [3.577, 5.791, 7.408], [6.276, 1.05, 17.145], [9.646, 9.429, 8.341], [1.666, 3.479, 5.481], [9.042, 7.939, 10.345], [0.365, 2.667, 7.58], [10.311, 3.425, 13.071], [3.194, 7.131, 10.984], [6.63, 6.561, 7.211], [2.725, 1.775, 7.103], [2.504, 6.864, 6.809], [7.392, 6.573, 8.656], [4.858, 5.878, 17.882], [0.664, 9.385, 10.627], [5.408, 3.668, 11.08], [6.426, 0.661, 8.784], [5.555, 0.39, 10.131], [10.24, 4.35, 14.457], [10.016, 9.482, 6.773], [9.395, 3.806, 5.709], [9.244, 2.801, 10.617], [4.98, 0.792, 12.785], [6.569, 0.65, 15.558], [0.58, 0.2, 6.59], [4.007, 3.142, 14.531], [1.262, 1.297, 7.593], [8.175, 3.65, 8.022], [7.003, 2.709, 5.782], [6.664, 3.28, 10.136], [4.712, 5.031, 10.586], [0.353, 3.848, 6.433], [1.536, 0.612, 9.021], [5.041, 6.431, 7.5], [4.281, 2.494, 10.948], [3.737, 4.37, 6.663], [3.468, 7.606, 12.541], [5.783, 1.675, 6.092], [3.136, 2.977, 6.098], [8.864, 1.244, 12.879], [4.432, 2.27, 5.364], [2.187, 8.483, 13.061], [7.929, 3.869, 6.435], [3.196, 5.597, 10.426], [1.488, 0.294, 10.605], [6.676, 9.743, 8.049], [6.801, 7.912, 6.306], [5.627, 1.62, 7.726], [6.175, 0.134, 5.65], [4.85, 8.492, 12.573], [0.434, 5.36, 7.05], [0.163, 8.031, 6.356], [10.28, 8.554, 9.546], [3.024, 0.182, 11.1], [8.563, 5.408, 10.614], [9.719, 3.534, 15.771], [0.928, 6.899, 7.262], [2.892, 5.455, 8.84], [7.207, 5.324, 6.324], [4.483, 0.899, 11.254], [9.84, 2.155, 12.035], [2.07, 4.732, 11.179], [1.202, 4.976, 14.765], [8.605, 1.76, 19.563], [1.527, 10.4, 22.622], [10.271, 8.006, 24.633], [6.656, 6.261, 21.017], [8.529, 5.641, 20.418], [3.274, 1.317, 23.106], [1.397, 7.749, 16.005], [10.159, 1.482, 20.942], [6.775, 10.447, 24.577], [10.323, 2.068, 18.432], [10.272, 6.566, 23.109], [10.443, 5.897, 20.889], [3.033, 0.364, 15.187], [1.988, 5.845, 16.44], [5.022, 7.68, 22.819], [2.994, 7.033, 21.04], [1.988, 9.221, 20.948], [8.638, 10.223, 19.148], [5.023, 9.153, 24.208], [8.534, 5.152, 22.623], [3.273, 10.448, 24.579], [8.52, 7.678, 22.821], [1.837, 5.488, 20.122], [4.944, 1.94, 16.794], [6.972, 1.222, 20.904], [6.769, 8.006, 24.635], [5.023, 2.432, 22.816], [6.775, 5.196, 24.578], [5.024, 3.903, 24.206], [3.736, 3.006, 18.067], [5.597, 4.444, 17.795], [10.276, 5.197, 24.583], [3.274, 5.198, 24.581], [3.274, 8.008, 24.633], [8.534, 10.4, 22.623], [1.526, 5.15, 22.624], [10.276, 10.446, 24.581], [4.617, 1.319, 14.67], [2.257, 3.549, 19.829], [8.524, 2.429, 22.82], [2.406, 1.522, 18.004], [0.004, 8.719, 21.155], [5.987, 10.34, 18.195], [1.523, 7.678, 22.822], [8.067, 8.598, 15.905], [5.181, 0.279, 20.245], [3.272, 6.568, 23.108], [6.771, 6.567, 23.109], [1.524, 9.153, 24.208], [8.089, 6.273, 17.191], [7.501, 1.964, 17.726], [1.273, 10.119, 19.412], [5.028, 10.404, 22.622], [10.275, 2.756, 24.63], [8.524, 9.152, 24.208], [6.772, 2.757, 24.632], [1.526, 2.429, 22.819], [1.526, 3.902, 24.208], [8.648, 9.169, 20.804], [3.276, 2.756, 24.632], [1.326, 6.075, 18.341], [1.411, 1.638, 19.778], [6.773, 1.319, 23.107], [6.451, 8.953, 20.548], [8.309, 3.934, 19.44], [8.527, 3.902, 24.207], [5.029, 7.458, 20.327], [3.925, 9.115, 20.015], [7.923, 6.672, 15.216], [10.275, 1.316, 23.106], [5.025, 5.153, 22.622], [9.386, 5.746, 14.165], [1.074, 8.809, 17.8], [10.465, 0.322, 15.369], [5.687, 7.226, 18.349], [4.01, 6.101, 16.513], [1.562, 9.492, 14.817], [7.729, 4.138, 17.151], [6.933, 4.849, 15.352], [8.361, 10.426, 14.469], [8.561, 7.49, 19.621], [7.514, 9.055, 13.127], [0.676, 6.798, 12.887], [3.946, 5.709, 19.238], [5.86, 3.872, 12.609], [0.786, 2.055, 16.545], [3.07, 0.809, 20.989], [4.848, 2.113, 19.498], [7.916, 4.621, 12.586], [2.592, 3.558, 12.931], [5.078, 4.999, 14.241], [5.496, 3.883, 20.708], [0.114, 5.155, 10.702], [6.425, 6.84, 13.834], [7.515, 8.439, 17.965], [3.619, 6.3, 13.477]]}, "structure_after_r2SCAN": {"cell_angstrom": [10.5, 10.5, 30.0], "elements": "O O O O O Si Si O Si Si Si Si O O O O O O Si O O O Si O Si Si O Si Si O O O O O O Si O O O O Si O O O O Si Si Si O O O Si Si Si O O O O O O O Si O O O Si O O Si Si O O Hf O O O Hf Hf O O O O Hf O O Hf O O Hf O Hf O O O Hf O O O O O Hf Hf O O O O O O O Hf O O O O O O O Hf Hf Hf Hf O O O O O Hf O O Hf Hf O O Hf Hf O O Hf Hf O Hf Hf O O Ag O O O Lu Lu O Lu O O Ag O O Lu O O Ag Ag Lu Ag Ag O Lu O", "tags": "000111011101001011000011101100111010001100010100101011000010011110001111122112112121112111222211122221122222211211121122211122222212112112111221111111111111111111111111", "positions_angstrom": [[0.65, 7.372, 8.818], [7.923, 1.244, 9.046], [8.606, 9.774, 6.033], [2.472, 3.506, 16.811], [0.792, 1.307, 11.52], [7.925, 6.7, 10.168], [7.054, 9.508, 6.476], [6.736, 7.089, 11.196], [8.089, 2.82, 9.427], [6.502, 7.846, 12.612], [3.577, 5.791, 7.408], [6.397, 0.69, 16.922], [9.646, 9.429, 8.341], [1.666, 3.479, 5.481], [9.035, 7.878, 10.343], [0.365, 2.667, 7.58], [10.377, 3.265, 12.937], [3.34, 7.1, 10.933], [6.63, 6.561, 7.211], [2.725, 1.775, 7.103], [2.504, 6.864, 6.809], [7.392, 6.573, 8.656], [5.097, 5.386, 17.615], [0.658, 9.326, 10.618], [5.411, 3.573, 11.009], [6.426, 0.661, 8.784], [5.586, 0.328, 10.127], [10.422, 4.115, 14.328], [10.016, 9.482, 6.773], [9.395, 3.806, 5.709], [9.287, 2.731, 10.564], [4.941, 0.677, 12.74], [6.593, 0.32, 15.334], [0.58, 0.2, 6.59], [4.136, 3.004, 14.487], [1.262, 1.297, 7.593], [8.175, 3.65, 8.022], [7.003, 2.709, 5.782], [6.668, 3.22, 10.078], [4.736, 4.938, 10.522], [0.353, 3.848, 6.433], [1.536, 0.612, 9.021], [5.041, 6.431, 7.5], [4.268, 2.404, 10.887], [3.737, 4.37, 6.663], [3.597, 7.51, 12.5], [5.783, 1.675, 6.092], [3.136, 2.977, 6.098], [8.894, 1.107, 12.777], [4.432, 2.27, 5.364], [2.312, 8.389, 12.987], [7.929, 3.869, 6.435], [3.249, 5.564, 10.406], [1.515, 0.203, 10.569], [6.676, 9.743, 8.049], [6.801, 7.912, 6.306], [5.627, 1.62, 7.726], [6.175, 0.134, 5.65], [4.969, 8.398, 12.599], [0.434, 5.36, 7.05], [0.163, 8.031, 6.356], [10.251, 8.523, 9.537], [3.051, 0.055, 11.034], [8.603, 5.298, 10.525], [9.923, 3.257, 15.624], [0.928, 6.899, 7.262], [2.892, 5.455, 8.84], [7.207, 5.324, 6.324], [4.479, 0.81, 11.206], [9.872, 2.02, 11.938], [2.122, 4.755, 11.221], [1.44, 4.588, 14.609], [8.868, 1.29, 19.223], [1.799, 9.839, 22.343], [10.544, 7.444, 24.353], [6.922, 5.735, 20.744], [8.805, 5.177, 20.122], [3.547, 0.755, 22.826], [1.555, 7.346, 15.797], [10.353, 0.899, 20.676], [7.048, 9.886, 24.297], [10.572, 1.598, 18.181], [10.545, 6.004, 22.829], [10.689, 5.416, 20.664], [2.823, 0.43, 15.113], [2.24, 5.475, 16.216], [5.295, 7.118, 22.539], [3.33, 6.447, 20.742], [2.274, 8.747, 20.627], [8.874, 9.741, 18.819], [5.296, 8.592, 23.928], [8.807, 4.59, 22.343], [3.546, 9.886, 24.299], [8.793, 7.116, 22.541], [2.065, 5.022, 19.858], [5.052, 1.582, 16.691], [7.234, 0.7, 20.634], [7.042, 7.444, 24.356], [5.296, 1.87, 22.536], [7.047, 4.635, 24.298], [5.296, 3.341, 23.926], [3.946, 2.744, 18.017], [5.899, 4.002, 17.484], [10.549, 4.635, 24.303], [3.546, 4.637, 24.301], [3.547, 7.446, 24.353], [8.807, 9.838, 22.343], [1.798, 4.589, 22.344], [10.548, 9.884, 24.301], [4.584, 1.164, 14.616], [2.412, 3.076, 19.698], [8.796, 1.867, 22.541], [2.66, 1.171, 17.841], [0.297, 8.202, 20.87], [6.151, 9.945, 17.962], [1.795, 7.117, 22.542], [8.256, 8.313, 15.757], [5.421, -0.159, 19.954], [3.544, 6.006, 22.828], [7.044, 6.006, 22.829], [1.796, 8.591, 23.928], [8.269, 5.92, 16.99], [7.682, 1.549, 17.461], [1.521, 9.648, 19.139], [5.301, 9.843, 22.342], [10.548, 2.194, 24.35], [8.796, 8.59, 23.928], [7.044, 2.196, 24.352], [1.799, 1.867, 22.539], [1.798, 3.34, 23.928], [8.977, 8.73, 20.507], [3.548, 2.195, 24.352], [1.506, 5.706, 18.126], [1.632, 1.171, 19.528], [7.045, 0.757, 22.827], [6.727, 8.472, 20.275], [8.6, 3.479, 19.146], [8.8, 3.341, 23.927], [5.35, 7.025, 20.128], [4.195, 8.619, 19.763], [8.116, 6.404, 15.035], [10.548, 0.754, 22.826], [5.297, 4.591, 22.342], [9.665, 5.562, 14.093], [1.06, 8.232, 17.662], [10.521, -0.004, 15.201], [5.849, 6.731, 18.17], [4.273, 5.722, 16.254], [1.634, 9.218, 14.763], [8.017, 3.752, 16.828], [7.187, 4.546, 15.07], [8.478, 10.21, 14.334], [8.817, 7.036, 19.383], [7.668, 8.851, 12.998], [0.907, 6.579, 12.734], [4.074, 4.931, 18.825], [5.905, 3.73, 12.519], [1.15, 1.684, 16.263], [3.32, 0.289, 20.72], [5.075, 1.714, 19.354], [8.01, 4.435, 12.488], [2.685, 3.253, 12.765], [5.205, 4.86, 14.149], [6.049, 3.398, 20.424], [0.166, 5.059, 10.594], [6.524, 6.694, 13.806], [7.701, 8.034, 17.764], [3.72, 6.185, 13.416]]}, "run_times": ["melt and quench of 2 cells with the learned potential PET-MAD, 64 runs (168 atoms): 2,308 to 5,326 s each on 4 vCPUs (AMD EPYC, Intel Xeon).", "r²SCAN relaxation, 125 runs (168 atoms): 147 to 1,434 s each on 16 vCPUs (AMD EPYC, Intel Xeon).", "HSE06 single point, 4 runs (168 atoms): 546 to 1,213 s each on 16 vCPUs (AMD EPYC, Intel Xeon)."]}